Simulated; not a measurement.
{"formula": "Y4Ag3In", "space_group": "R-3m", "property": "relaxed structure and formation energy", "method": {"name": "r²SCAN", "program": "dft", "known_error": "On alloys and other crystals with few anions or none in our tests, it missed measured formation enthalpies by 0.05 eV per atom and volumes by 1.5% on average. Its competing phases and elements may have used one too. Put on one zero, their energies agreed within 0.13 meV per atom in nine of ten, but about one magnetic run in fifty ended in another state."}, "notes": ["A learned potential took the relaxation's first steps, and DFT finished it. No distortion of lower symmetry was looked for, except any that an order of spins or orbitals brings, so the crystal may be unstable against one.", "The hull is built from a list of measured and predicted phases of these elements, in the same method. Most of those were relaxed by a learned potential and then loosely by DFT, which in a few left the potential's cell as it was.", "In our tests the cohesive energies of 22 transition metals missed by 0.4 eV per atom on average, and a compound carries its elements' errors in proportion.", "The states at the Fermi level are averaged over about 0.1 eV.", "A label such as Y1 counts that element's sites, in the structure's order.", "The formation energy is relative to hcp Y (ferromagnetic in r²SCAN, unlike the real metal; the moments lower it by about 40 meV per atom), fcc Ag and tetragonal In.", "Our list of phases has no other structure of this formula, so none was compared."], "structure": {"cell": {"a": 5.183, "c": 25.375}, "sites": [["Y", "6c", 0, 0, 0.1217], ["Y", "6c", 0, 0, 0.372], ["Ag", "3a", 0, 0, 0], ["Ag", "6c", 0, 0, 0.2478], ["In", "3b", 0, 0, 0.5]], "relaxed_in": "r²SCAN", "before_relaxation": {"source": "a calculated one from the Alexandria database", "space_group": "R-3m", "cell": {"a": 5.2, "c": 25.538}, "sites": [["Y", "6c", 0, 0, 0.1217], ["Y", "6c", 0, 0, 0.3722], ["Ag", "3a", 0, 0, 0], ["Ag", "6c", 0, 0, 0.2471], ["In", "3b", 0, 0, 0.5]]}}, "values": {"formation_energy_eV_per_atom": -0.402, "energy_above_hull_meV_per_atom": 7, "cohesive_energy_eV_per_atom": 3.84, "band_gap_eV": 0.0, "states_at_fermi_level_per_eV_per_atom": 0.72, "unenhanced_sommerfeld_coefficient_mJ_per_K2_per_mol_of_atoms": 1.69, "density_g_per_cm3": 6.7, "volume_Å3_per_atom": 24.6, "magnetic_order": "none", "dimensions_of_bonding": 3, "is_polar": false, "nearest_neighbours_Å": {"Y–Ag": 3.09, "Y–In": 3.2}, "neighbours": {"Y1": "5 Ag (1 at 3.09, 3 at 3.13 and 1 at 3.20 Å), 3 In at 3.20 Å and 6 Y (3 at 3.66 and 3 at 3.76 Å)", "Y2": "7 Ag (4 at 3.15 and 3 at 3.22 Å), 1 In at 3.25 Å and 6 Y (3 at 3.58 and 3 at 3.66 Å)", "Ag1": "8 Y (2 at 3.09 and 6 at 3.15 Å) and 6 Ag at 3.70 Å", "Ag2": "8 Y at 3.13 to 3.22 Å, 3 In at 3.63 Å and 3 Ag at 3.70 Å", "In": "8 Y (6 at 3.20 and 2 at 3.25 Å) and 6 Ag at 3.63 Å"}, "lowest_mixture_of_other_formulas": [{"formula": "YAg", "space_group": "Pm-3m", "share_of_atoms": 0.5, "formation_energy_eV_per_atom": -0.323, "structure_is_from": "the Materials Project"}, {"formula": "Y2AgIn", "space_group": "Fm-3m", "share_of_atoms": 0.5, "formation_energy_eV_per_atom": -0.495, "structure_is_by_analogy": true}], "energy_above_that_mixture_meV_per_atom": 7}, "notes_on_the_results": {"notes": ["The relaxed crystal is itself among the listed phases, one from Alexandria.", "No lower state came from starting with parallel or opposed spins."]}, "run_times": {"relaxation_and_ground_state": ["The learned potential PET-MAD, first guess at the structure, which DFT may not use (8 atoms): 13 s on 4 vCPUs (AMD EPYC).", "r²SCAN single point, 12 runs (8 atoms): from 7 s (196 k-points, light settings) to 25 s (196 k-points, spin-polarised, light settings) on 4 vCPUs (AMD EPYC), summing to 3.4 min.", "r²SCAN single point, 4 runs (16 atoms, 98 k-points, spin-polarised, light settings): 11 to 13 s each on 16 vCPUs (AMD EPYC), summing to 46 s.", "r²SCAN relaxation (8 atoms, 196 k-points, 5 steps): 21 s on 4 vCPUs (AMD EPYC).", "r²SCAN single point with band energies (8 atoms, 256 k-points, bands at 150 k-points): 10 s on 16 vCPUs (AMD EPYC).", "Together these used 31 vCPU-minutes."]}}